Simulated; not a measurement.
{"formula": "Ta2O5", "space_group": "C2/c", "property": "a dopant's or impurity's charge states, levels and formation energy", "of": {"defect": "H on O's site", "site": ["O", "8f", 0.1103, 0.4453, 0.9752]}, "series": ["Guests on O's site in Ta2O5 (C2/c)", "H on O's site in different crystals"], "results": {"r²SCAN": {"method": {"name": "r²SCAN supercell at one k-point, searched from several starting structures in PBEsol, corrected for its size, and set against HSE06's band edges, with the energies of the states that are stable or nearly so from a larger supercell of 168 atoms", "program": "VASP 6.6.1 for the supercells and the alignment of the band edges, and our DFT code for the host's permittivities, gap in HSE06 and competing phases, with our own scripts for the search, the relaxations and the size correction", "known_error": "As it's run here, 16 levels of single donors were 0.12 eV from measured ones on average, or 39% of their mean depth. It gave no value for 4 more, which may be the harder ones. The tests of the method as it's run here weren't blind: the calculation, and our rules for which values count, were refined after results on those cases had been seen, though nothing was fitted to them. With earlier builds and no larger supercell, a blind test missed our pass mark on 20 donors, whose depths were 0.15 eV from measured ones on average (75% of the mean depth). Formation energies were checked only for 8 interstitial 3d metals in Si, and were 0.43 eV (16%) from measured ones on average, and mostly too low.", "formation_energies": "They are VASP's, all lowered by 0.08 eV, which is our DFT code's difference from it on single points at a charge of +1, each with its own elements. That is because VASP's PAW files here are lighter."}, "values": {"host_band_gap_in_HSE06_eV": 4.74, "stable_charges": [1, 0], "further_charges_may_be_stable": true, "transition_levels": [{"charges": "+1/0", "rests_on": "the carrier's orbital in the distorted cell without it, which avoids self-interaction", "above_valence_band_eV": 4.2, "below_conduction_band_eV": 0.54, "kind": "electron localised at the defect"}], "formation_energy_with_fermi_level_at_valence_band_top_eV": {"+1": -2.62, "0": 1.58}, "formation_energy_with_fermi_level_in_mid_gap_eV": -0.25, "growth_for_these_energies": {"favours_the_defect": "most", "chemical_potentials_from_elements_at_0_K_eV": {"H": -0.71, "O": -4.29}, "in_equilibrium_with": ["H₂ gas at 1000 K and 1 bar", "solid Ta₄O₅ (structure by analogy)"]}, "unpaired_electrons": {"+1": 0, "0": 1}, "capture_of_a_carrier": {"charge_before": 0, "captures": "hole", "zero_phonon_line_eV": 4.2, "relaxation_energy_eV": 0.69, "mean_phonon_energy_meV": 82, "huang_rhys_factor": 8.4, "classical_barrier_to_nonradiative_capture_eV": 4.5, "emission_peak_if_radiative_eV": 3.52, "emission_width_at_300_K_eV": 0.58}}, "bader_charges": {"method": "Bader's partition of r²SCAN's density in our DFT code, on VASP's structures and spins, in units of e. They are usually much smaller than formal charges.", "by_the_cell's_charge": {"+1": {"guest": -0.55, "atom_that_it_replaces": -1.16, "nearest_neighbours": [{"element": "Ta", "count": 2, "mean_charge": 2.98, "in_the_perfect_crystal": 3.05}]}}}, "second_code": {"method": "Our DFT code repeated the stable states in r²SCAN as single points on VASP's structures and spins, with its own PAW files and its own energies of the elements. It then searched each for a lower electronic state, with the spin free and the atoms held. The structures, the band edges, any change in a larger supercell and any hydrogen-like estimate are taken from the first calculation, so those aren't checked. For a localised carrier only the closed shell at its structure was repeated, since its energy is taken from that.", "levels_above_valence_band": {"(+1/0)": {"VASP_eV": 4.2, "dft_eV": 4.21, "difference_as_percent_of_the_gap": 0.3}}, "formation_energy_from_the_elements_in_mid_gap": {"VASP_eV": 3.41, "dft_eV": 3.33, "difference_as_percent": -2.4}, "search_by_charge": {"+1": "It found no state more than 0.05 eV lower."}}}, "HSE06": {"method": {"name": "HSE06 supercell at one k-point, with the atoms relaxed from where r²SCAN left them after a search in PBEsol, and corrected for its size, with r²SCAN's changes of energy in a larger supercell of 168 atoms", "program": "Our DFT code, after the semilocal runs in VASP 6.6.1, with our own scripts for the search, the relaxations and the size correction", "known_error": "As it's run here, 19 levels of single donors were 0.10 eV from measured ones on average, or 32% of their mean depth. It gave no value for 1 more, which may be the harder ones. The tests of the method as it's run here weren't blind: the calculation, and our rules for which values count, were refined after results on those cases had been seen, though nothing was fitted to them. With an earlier build of VASP, no larger supercell and the atoms held, a blind test missed our pass mark on 20 donors, whose depths were 0.13 eV from measured ones on average (59% of the mean depth)."}, "values": {"host_band_gap_eV": 4.75, "stable_charges": [1, 0], "further_charges_may_be_stable": true, "transition_levels": [{"charges": "+1/0", "above_valence_band_eV": 4.41, "below_conduction_band_eV": 0.34}], "capture_of_a_carrier": {"charge_before": 0, "captures": "hole", "zero_phonon_line_eV": 4.41, "relaxation_energy_eV": 0.79, "mean_phonon_energy_meV": 95, "huang_rhys_factor": 8.3, "classical_barrier_to_nonradiative_capture_eV": 4.11, "emission_peak_if_radiative_eV": 3.61, "emission_width_at_300_K_eV": 0.66}}}, "DD-RSH-CAM": {"method": {"name": "DD-RSH-CAM supercell at one k-point, with the atoms relaxed from where r²SCAN left them after a search in PBEsol, and corrected for its size, with r²SCAN's changes of energy in a larger supercell of 168 atoms", "program": "Our DFT code, after the semilocal runs in VASP 6.6.1, with our own scripts for the search, the relaxations and the size correction", "known_error": "As it's run here, 20 levels of single donors were 0.15 eV from measured ones on average, or 50% of their mean depth, and mostly too deep. The tests of the method as it's run here weren't blind: the calculation, and our rules for which values count, were refined after results on those cases had been seen, though nothing was fitted to them. With an earlier build of VASP, no larger supercell and the atoms held, a blind test missed our pass mark on 17 donors, whose depths were 0.19 eV from measured ones on average (79% of the mean depth)."}, "values": {"host_band_gap_eV": 5.64, "stable_charges": [1, 0], "further_charges_may_be_stable": true, "transition_levels": [{"charges": "+1/0", "above_valence_band_eV": 4.98, "below_conduction_band_eV": 0.66}], "capture_of_a_carrier": {"charge_before": 0, "captures": "hole", "zero_phonon_line_eV": 4.98, "relaxation_energy_eV": 0.91, "mean_phonon_energy_meV": 95, "huang_rhys_factor": 9.6, "classical_barrier_to_nonradiative_capture_eV": 4.52, "emission_peak_if_radiative_eV": 4.06, "emission_width_at_300_K_eV": 0.71}}}}, "agreement": "The functionals r²SCAN, HSE06 and DD-RSH-CAM agree that this defect can turn positive (a donor level), and that it is stable at a charge of +1 and 0. A level counts here however deep it is, and needn't dope the crystal. Further charges may be stable in each. The one level that can be compared is (+1/0): r²SCAN, HSE06 and DD-RSH-CAM put it 89%, 93% and 88% of the way up their gaps, and differ by 5% of the gap. These results aren't independent: the hybrids start from r²SCAN's structures and spins, or from each other's, and try no other charge, and r²SCAN takes HSE06's band edges.", "formation_energy_from_the_elements_in_mid_gap": {"about": "The guest comes from its element at 0 K, and any atom that it replaces returns to its own, so no compound limits their chemical potentials. The Fermi level is in the middle of HSE06's gap, and each method has its own lowest charge there. The elements have r²SCAN's structures and magnetic orders in each method, but for weak moments and moves worth under 0.05 eV, and any change that r²SCAN found in a larger supercell is added in each. Unless it's noted otherwise, the r²SCAN and rev-vdW-DF2 values are VASP's, shifted by our DFT code's difference from it on single points in r²SCAN. The HSE06 value comes from the same code and supercells as its levels, with no dispersion forces. The rev-vdW-DF2 value comes from single points in VASP on r²SCAN's structures and spins, at each charge within 0.5 eV of the lowest in r²SCAN. HSE06's and rev-vdW-DF2's formation energies haven't been checked against measurements.", "r²SCAN": {"program": "VASP, shifted towards our DFT code", "charge": 1, "energy_eV": 3.33}, "HSE06": {"program": "our DFT code", "charge": 1, "energy_eV": 3.07, "by_charge_with_fermi_level_at_valence_band_top_eV": {"+1": 0.69, "0": 5.1}}, "rev-vdW-DF2": {"program": "VASP, shifted towards our DFT code", "charge": 1, "energy_eV": 3.35}, "agreement": {"on_the_sign": "they agree", "spread_eV": 0.28, "spread_as_percent_of_the_mean_size": 9}}, "explaining_quantities": {"about": "These are for the first supercell, and the charges that came out stable, except those whose energy is only an estimate. Each functional relaxes from the last one's structure, and stops once it's predicted to gain under 8 meV more (16 in r²SCAN, after its first step), so distances may be a few hundredths of an Å off its own minimum, or still the last one's. One k-point can split bonds that should be equal, by as much as 6% for a soft centre in a narrow gap, and so a splitting of that size doesn't show a real distortion. A guest's move off its site may be false too. Orbitals are Kohn–Sham ones at the supercell's one k-point, which misses the band edges, and count from that functional's own valence-band top with no correction for the cell's charge, so they aren't transition levels. The nearest atoms needn't all be bonded.", "host_band_edges_on_r²SCAN's_structure_with_the_mean_potentials_aligned": {"r²SCAN": {"valence_band_top_eV": 0.0, "conduction_band_bottom_eV": 3.63}, "HSE06": {"valence_band_top_eV": -0.72, "conduction_band_bottom_eV": 4.02}}, "host_static_permittivity_in_r²SCAN_principal_values": [20.1, 29.1, 47.3], "r²SCAN": {"moments_and_shares": "within VASP's atomic spheres", "nearest_atoms_of_the_replaced_atom_Å": {"Ta": [1.84, 1.99]}, "by_charge": {"+1": {"no_atom_moved_in_this_functional": true, "nearest_atoms_Å": {"Ta": [1.95, 2.04]}, "guest_off_its_site_Å": 0.13, "largest_move_of_a_host_atom_Å": 0.17, "the_cell's_moment_μB": 0, "highest_filled_orbital": {"eV": -0.11, "percent_on_the_guest": 5}, "lowest_empty_orbital": {"eV": 3.69, "percent_on_the_guest": 0}}, "0": {"nearest_atoms_Å": {"Ta": [1.89, 2.02]}, "guest_off_its_site_Å": 0.07, "largest_move_of_a_host_atom_Å": 0.12, "percent_of_the_trapped_carrier_on_the_guest": 0}}}, "HSE06": {"moments_and_shares": "Hirshfeld's and Voronoi's, in our DFT code", "nearest_atoms_of_the_replaced_atom_Å": {"Ta": [1.83, 1.99]}, "by_charge": {"+1": {"nearest_atoms_Å": {"Ta": [1.94, 2.05]}, "guest_off_its_site_Å": 0.12, "largest_move_of_a_host_atom_Å": 0.17, "the_cell's_moment_μB": 0, "highest_filled_orbital": {"eV": -0.01, "percent_on_the_guest": 28}, "lowest_empty_orbital": {"eV": 4.84, "percent_on_the_guest": 1}}, "0": {"nearest_atoms_Å": {"Ta": [1.92, 2.02]}, "guest_off_its_site_Å": 0.09, "largest_move_of_a_host_atom_Å": 0.12, "the_cell's_moment_μB": 1, "moment_on_the_guest_μB": 0.02, "highest_filled_orbital": {"eV": 3.82, "percent_on_the_guest": 7}, "lowest_empty_orbital": {"eV": 4.86, "percent_on_the_guest": 1}}}}, "DD-RSH-CAM": {"moments_and_shares": "Hirshfeld's and Voronoi's, in our DFT code", "nearest_atoms_of_the_replaced_atom_Å": {"Ta": [1.82, 1.98]}, "by_charge": {"+1": {"nearest_atoms_Å": {"Ta": [1.95, 2.06]}, "guest_off_its_site_Å": 0.11, "largest_move_of_a_host_atom_Å": 0.18, "the_cell's_moment_μB": 0, "highest_filled_orbital": {"eV": 0.16, "percent_on_the_guest": 41}, "lowest_empty_orbital": {"eV": 5.74, "percent_on_the_guest": 1}}, "0": {"nearest_atoms_Å": {"Ta": [1.91, 2.02]}, "guest_off_its_site_Å": 0.09, "largest_move_of_a_host_atom_Å": 0.11, "the_cell's_moment_μB": 1, "moment_on_the_guest_μB": 0.02, "highest_filled_orbital": {"eV": 3.96, "percent_on_the_guest": 8}, "lowest_empty_orbital": {"eV": 5.75, "percent_on_the_guest": 1}}}}}, "structure": {"host": {"relaxed_in": "r²SCAN", "relaxed_by": "our DFT code", "cell": {"a": 12.823, "b": 4.867, "c": 5.535, "beta": 103.8}, "sites": [["Ta", "8f", 0.1403, 0.2463, 0.2657], ["O", "4e", 0, 0.1033, 0.25], ["O", "8f", 0.1103, 0.4453, 0.9752], ["O", "8f", 0.2049, 0.0705, 0.6276]], "starting_structure": "a calculated one from the Open Quantum Materials Database"}, "defect_in_r²SCAN": {"supercell_vectors_Å": [[6.411, -7.301, 0.028], [-7.755, -2.434, 5.341], [-5.068, -7.301, -5.397]], "the_16_nearest_atoms_from_the_guest_by_charge_Å": {"+1": [["Ta", -0.07, -1.08, 1.62], ["Ta", 0.66, 1.5, -1.21], ["O", 2.39, 0.53, -0.61], ["O", 0.92, 2.27, 0.75], ["O", -1.15, 2.07, -1.23], ["O", -0.75, 0.53, 2.54], ["O", 1.76, -0.12, 2.06], ["O", 0.92, -2.5, 0.7], ["O", -1.82, -1.64, 1.28], ["O", 0.58, 0.42, -2.69], ["O", -3.0, 0.51, 0.17], ["O", 1.63, -1.88, -1.97], ["O", -1.18, -2.68, -1.33], ["Ta", 2.79, 1.42, 1.33], ["O", -2.29, -0.04, -2.52], ["Ta", -2.96, 1.46, -1.4]], "0": [["Ta", -0.06, -0.93, 1.64], ["Ta", 0.68, 1.58, -1.07], ["O", 2.41, 0.62, -0.48], ["O", 0.93, 2.35, 0.87], ["O", -1.14, 2.16, -1.1], ["O", 0.59, 0.52, -2.58], ["O", 1.0, -2.48, 0.82], ["O", -1.83, -1.57, 1.43], ["O", 1.79, -0.04, 2.17], ["O", -0.74, 0.6, 2.71], ["O", 1.65, -1.79, -1.83], ["O", -2.98, 0.59, 0.31], ["O", -1.17, -2.61, -1.2], ["O", -2.28, 0.03, -2.38], ["Ta", 2.81, 1.5, 1.46], ["Ta", 0.61, -3.3, -1.08]]}}}, "notes": {"on all the methods": ["Charges from +1 to −1 were calculated, in a supercell of 70 atoms whose images lie 9.7 Å apart. There, at one mean-value k-point, away from Γ, VASP relaxed 34 defect structures with PBEsol, and then, with r²SCAN, the best at each charge that the defect held. A relaxation stops, often at its first step in the second functional, once it is predicted to gain under 4 meV more in the first or 8 meV in the second (16 after its first step), and that gain is counted. One that runs out of steps may have up to 50 meV left. The size correction (after Kumagai and Oba) uses a static permittivity of 20 to 47 by axis. Of the structures in PBEsol, 4 began from random distortions on the reported site, at a charge of +1. Where PBEsol left other forms near the best there, the lowest few were relaxed in r²SCAN too. That stage found no clearly lower state that is counted. Each of three sites of O had its own search through the charges. The numbers here are for the site O2, on which the defect costs least in r²SCAN, to within 0.05 eV, at a charge of 0.", "At a charge of −1 the extra electrons spread widely from each of the search's usual starting structures that settled in PBEsol, whose conduction band lies too low. So four distorted starting structures were relaxed again at a k-point where that band lies 0.09 eV higher. None gave a settled structure with those electrons localised in the gap. A DX centre isn't ruled out.", "The levels on the other sites are only for information, and are from r²SCAN's energies in the first supercell, counted from HSE06's valence-band top. On O3 it costs 0.37 eV more in mid-gap, and has (+1/0) at 4.34 eV. On O1 it costs 0.41 eV more in mid-gap, and has (+1/0) at 4.20 eV.", "Only the nearest neighbours are listed, so longer bonds may be left out.", "An element's sites are numbered in the order in which the structure lists them.", "Every value leaves out spin–orbit coupling, which in r²SCAN narrows the host's gap by 0.03 eV (1%).", "The host was relaxed with its symmetry kept. On a coarser k-mesh that both codes took, VASP's gap with the supercell's PAW files differs from our DFT code's in HSE06 by −0.093 eV (−2.0%), and in DD-RSH-CAM by −0.162 eV (−2.9%). The conduction-band bottom is set by our DFT code's gap, so depths below it from VASP's cells would change by as much against VASP's own.", "DD-RSH-CAM's share of exact exchange comes from the electronic permittivity in r²SCAN, and wasn't made self-consistent. Fitted to the screening in the random-phase approximation on r²SCAN's bands, its inverse range is 1.43 Å⁻¹.", "The search can still miss a lower structure. In 91 settled defects of a random sample, twelve further random starting structures at each charge that they held lowered the least energy at some Fermi level by over 0.1 eV in 11, in r²SCAN's first supercell. The median of those falls was 0.4 eV (17% of the gap), and the largest 1.9 eV. Counting unstable charges too, 27 of 424 states fell by over 0.1 eV. This record's values include no such further random structures.", "To scale any error here, 0.1 eV is 2.1% of this crystal's gap in HSE06. The tests and other runs of ours that the methods' notes cite mostly used earlier builds of the programs."], "on r²SCAN": ["Aligned by the mean electrostatic potential, HSE06's valence-band top lies 0.72 eV below r²SCAN's, and its conduction-band bottom 0.39 eV above r²SCAN's, whose gap is 3.63 eV with the supercell's settings. Unless it is said below, a deep level stays put while those edges move, so its depth changes by that edge's shift.", "With r²SCAN, VASP also relaxed the states that are stable or nearly so in a larger supercell, of 168 atoms whose images lie 12.8 Å apart, and corrected them likewise. That changed their energies by +0.01 eV at +1 and 0.00 eV at 0 with the electron trapped. The results include those changes, while the structures and the relaxation that follows a capture are the first cell's. Any other charge takes the change of the nearest one that was repeated without a trapped carrier. Counting from the valence-band top, the first cell alone gave (+1/0) at 4.21 eV.", "At the level (+1/0) the electron is localised on a single Ta (one with 1 H and 5 O neighbours). Its energy is taken from the orbital that it fills, in the distorted cell with that orbital empty, since r²SCAN would spread it out, and moves with the conduction-band bottom from r²SCAN to HSE06. It isn't known whether the defect can turn negative, since no starting structure put a second electron into the first one's distortion.", "At a charge of +1, it has 2 Ta at 1.95 to 2.04 Å, where O had 2 Ta at 1.84 to 1.99 Å. At a charge of 0 the defect has the localised electron. 62% of its orbital is on one Ta, with 11% on another Ta nearby. The first Ta's 5 bonds to O, of 1.87 to 2.11 Å, lengthen by between 0.01 and 0.13 Å, and its bond to H, of 1.95 Å, shortens by 0.06 Å.", "At a charge of 0 the defect can capture a hole from the valence-band top, which frees 4.20 eV. The atoms then move, by 2.3 amu^½ Å in mass-weighted distance, and give 0.69 eV to phonons, so the emission peaks at 3.52 eV. Of that relaxation, 0.30 eV is the correction for the cell's size, mostly for the ions' polarisation beyond it. The motion and its forces are only those within the cell. By the forces that set off that motion, the phonons' mean energy is 82 meV, and so the Huang–Rhys factor is 8.4. That makes the band 0.56 eV wide at half its height in the cold, and 0.58 eV at 300 K. The two states' parabolas cross 4.5 eV up, which is the classical barrier to capture without light. Any error in HSE06's gap passes into these energies. Stiff modes rule the phonons' mean energy, so the Huang–Rhys factor is a lower bound. The hole is taken from its band's edge, though by this method it first traps itself in this crystal, by 0.50 eV, which would lower the zero-phonon line by as much. In our tests of an earlier version of this method in GaN, emission peaks were 0.15 to 0.9 eV too low, or 4 to 26% of its gap.", "H₂ and O₂ are taken as no richer than at 1000 K and 1 bar, and all else is at 0 K. With the Fermi level less than 2.62 eV above the valence-band top its energy is below zero, so it would form until it had pushed the Fermi level back.", "In such a compound of Ta, HSE06's gap may be too wide as well as too narrow, and the levels' depths err with it. The edges' error also passes into the formation energies of charged states, and of those with a shallow or localised carrier.", "The chemical potentials rest on energies at 0 K in r²SCAN, by our DFT code, of the elements, the host and any competing phases, each relaxed within its symmetry and searched for lower magnetic states in small cells. Those phases were picked from lists of known and predicted crystals by earlier calculations and learned potentials' estimates, so one may have been missed. Unmeasured cells that seem to be only the host with a little of the guest weren't counted.", "The potentials depend on a compound of which our lists have no measured structure. If it isn't really so stable, the defect would usually cost less."], "on HSE06": ["Our DFT code then relaxed the perfect cell and two of the defect's structures in HSE06, on the same lattice. The perfect cell's atoms moved by up to 0.04 Å, which gained 0.10 eV, and the defect's structures were given the same moves beforehand. The valence-band top and the gap of 4.75 eV are HSE06's by our DFT code for the crystal's own cell, whose atoms were relaxed likewise, but on a k-mesh and with its symmetry kept. That widened the gap by 0.01 eV.", "At each structure's end our DFT code searched for a lower electronic state, with the net spin free. The atoms were held in that search, so it can miss a state that is lower only once they have moved. For the states that count it found none more than 0.03 eV lower.", "With r²SCAN, VASP also relaxed the states that are stable or nearly so in a larger supercell, of 168 atoms whose images lie 12.8 Å apart, and corrected them likewise. That changed their energies by +0.01 eV at +1 and 0.00 eV at 0. HSE06 wasn't run in that cell, and its energies at those charges are given the same changes. Any other charge takes the change of the nearest one that was repeated without a trapped carrier. Where its own electron is spread and not trapped, that state takes the change of the one without it.", "As the Fermi level rises through the gap, the defect's charge goes from +1 to 0. (+1/0) lies 4.41 eV above the valence-band top and 0.34 eV below the conduction-band bottom. No negative state was found to be stable in the gap (but no starting structure put a second electron into the first one's distortion).", "Counting from the valence-band top, the study from r²SCAN's energies, in HSE06's gap of 4.74 eV on r²SCAN's structure, has (+1/0) at 4.20 eV. That study's energy at a charge of 0 isn't plain r²SCAN's, whose self-interaction tends to spread a carrier. The trapped electron's energy is taken from its orbital, as calculated in the same structure without that carrier.", "At a charge of +1, it has 2 Ta at 1.94 to 2.05 Å, where O had 2 Ta at 1.83 to 1.99 Å. At a charge of 0, with one unpaired electron and 63% of the atoms' spin on one Ta, it has 2 Ta at 1.92 to 2.02 Å, where O had 2 Ta at 1.83 to 1.99 Å.", "The defect's own relaxation in HSE06 gained 0.01 eV at +1 and 0.01 eV at 0. With self-interaction taken out, the study in r²SCAN traps an electron 0.54 eV from the conduction-band bottom, at a charge of 0. Methods can differ by half an eV or more on such a carrier, even on one structure.", "At a charge of 0 the defect can capture a hole from the valence-band top, which frees 4.41 eV. The atoms then move, by 2.2 amu^½ Å in mass-weighted distance, and give 0.79 eV to phonons, so the emission peaks at 3.61 eV. Of that relaxation, 0.32 eV is the correction for the cell's size, mostly for the ions' polarisation beyond it. The motion and its forces are only those within the cell. By the forces that set off that motion, the phonons' mean energy is 95 meV, and so the Huang–Rhys factor is 8.3. That makes the band 0.65 eV wide at half its height in the cold, and 0.66 eV at 300 K. The two states' parabolas cross 4.1 eV up, which is the classical barrier to capture without light. Any error in HSE06's gap passes into these energies. Stiff modes rule the phonons' mean energy, so the Huang–Rhys factor is a lower bound. This hybrid's light, as it's calculated here, wasn't checked against measurement.", "In such a compound of Ta, HSE06's gap may be too wide as well as too narrow, and the levels' depths err with it."], "on DD-RSH-CAM": ["Our DFT code then relaxed the perfect cell and two of the defect's structures in DD-RSH-CAM, on the same lattice. The perfect cell's atoms moved by up to 0.07 Å, which gained 0.39 eV, and the defect's structures were given the same moves beforehand. The valence-band top and the gap of 5.64 eV are DD-RSH-CAM's by our DFT code for the crystal's own cell, whose atoms were relaxed likewise, but on a k-mesh and with its symmetry kept. That widened the gap by 0.02 eV. DD-RSH-CAM's share of exact exchange falls from 100% at short range to 19% at long range, which is the inverse of the crystal's electronic permittivity, and is half way between at 0.3 Å. Where a band edge is made of d levels whose shell isn't full, DD-RSH-CAM's gap can be far too wide: by 1 to 3 eV in the monoxides from MnO to NiO (Liu et al., 2020, J. Phys.: Condens. Matter 32, 015502). In our tests it is 0.7 eV too wide in TiO₂, whose shell is empty, and in LiCoO₂, whose cobalt has no moment, it is 6.5 eV where HSE06 gives 4.2.", "At each structure's end our DFT code searched for a lower electronic state, with the net spin free. The atoms were held in that search, so it can miss a state that is lower only once they have moved. For the states that count it found none more than 0.03 eV lower.", "With r²SCAN, VASP also relaxed the states that are stable or nearly so in a larger supercell, of 168 atoms whose images lie 12.8 Å apart, and corrected them likewise. That changed their energies by +0.01 eV at +1 and 0.00 eV at 0. DD-RSH-CAM wasn't run in that cell, and its energies at those charges are given the same changes. Any other charge takes the change of the nearest one that was repeated without a trapped carrier. Where its own electron is spread and not trapped, that state takes the change of the one without it.", "As the Fermi level rises through the gap, the defect's charge goes from +1 to 0. (+1/0) lies 4.98 eV above the valence-band top and 0.66 eV below the conduction-band bottom. No negative state was found to be stable in the gap (but no starting structure put a second electron into the first one's distortion).", "Counting from the valence-band top, the study from r²SCAN's energies, in HSE06's gap of 4.7 eV, has (+1/0) at 4.20 eV. That puts (+1/0) 0.54 eV below HSE06's conduction-band bottom. That study's energy at a charge of 0 isn't plain r²SCAN's, whose self-interaction tends to spread a carrier. The trapped electron's energy is taken from its orbital, as calculated in the same structure without that carrier.", "At a charge of +1, it has 2 Ta at 1.95 to 2.06 Å, where O had 2 Ta at 1.82 to 1.98 Å. At a charge of 0, with one unpaired electron and 68% of the atoms' spin on one Ta, it has 2 Ta at 1.91 to 2.02 Å, where O had 2 Ta at 1.82 to 1.98 Å.", "The defect's own relaxation in DD-RSH-CAM gained 0.01 eV at +1 and 0.03 eV at 0. With self-interaction taken out, the study in r²SCAN traps an electron 0.54 eV from the conduction-band bottom, at a charge of 0. Methods can differ by half an eV or more on such a carrier, even on one structure.", "At a charge of 0 the defect can capture a hole from the valence-band top, which frees 4.98 eV. The atoms then move, by 2.3 amu^½ Å in mass-weighted distance, and give 0.91 eV to phonons, so the emission peaks at 4.06 eV. Of that relaxation, 0.33 eV is the correction for the cell's size, mostly for the ions' polarisation beyond it. The motion and its forces are only those within the cell. By the forces that set off that motion, the phonons' mean energy is 95 meV, and so the Huang–Rhys factor is 9.6. That makes the band 0.69 eV wide at half its height in the cold, and 0.71 eV at 300 K. The two states' parabolas cross 4.5 eV up, which is the classical barrier to capture without light. Any error in DD-RSH-CAM's gap passes into these energies. Stiff modes rule the phonons' mean energy, so the Huang–Rhys factor is a lower bound. This hybrid's light, as it's calculated here, wasn't checked against measurement."]}, "run_times": ["HSE06 single point, with a search for lower states, in our DFT code, 2 runs (70 atoms): 298 to 1,244 s each on 8 vCPUs (Intel Xeon).", "HSE06 relaxation, with a search for lower states, in our DFT code, 3 runs (70 atoms): 486 to 5,251 s each on 8 vCPUs (AMD EPYC, Intel Xeon).", "HSE06 band edges of the host in our DFT code (14 atoms): 24 s on 16 vCPUs (AMD EPYC).", "HSE06 relaxation of the host's own cell in our DFT code (14 atoms): 191 s on 8 vCPUs (Intel Xeon).", "HSE06 band edges of the host in our DFT code (14 atoms): 157 s on 8 vCPUs (Intel Xeon).", "DD-RSH-CAM single point, with a search for lower states, in our DFT code, 2 runs (70 atoms): 765 to 1,752 s each on 8 vCPUs (Intel Xeon).", "DD-RSH-CAM relaxation, with a search for lower states, in our DFT code, 3 runs (70 atoms): 450 to 2,370 s each on 8 vCPUs (AMD EPYC, Intel Xeon).", "DD-RSH-CAM band edges of the host in our DFT code (14 atoms): 86 s on 16 vCPUs (AMD EPYC).", "DD-RSH-CAM relaxation of the host's own cell in our DFT code (14 atoms): 487 s on 8 vCPUs (Intel Xeon).", "DD-RSH-CAM band edges of the host in our DFT code (14 atoms): 159 s on 8 vCPUs (AMD EPYC).", "HSE06 single point of a reference in our DFT code, 2 runs (2 atoms): 5 to 10 s each on 8 vCPUs (AMD EPYC).", "r²SCAN single point, with a search for lower states, in our DFT code, 3 runs (70 atoms): 63 to 174 s each on 8 vCPUs (AMD EPYC, Intel Xeon).", "r²SCAN single point of a reference in our DFT code, 2 runs (2 atoms): 4 to 9 s each on 8 vCPUs (AMD EPYC)."]}